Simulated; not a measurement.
{"formula": "TiAg", "space_group": "P4/nmm", "property": "relaxed structure and ground state", "method": {"name": "PBE", "program": "dft", "in_general": "The crystal is relaxed with density functional theory in a plane-wave PAW code, using PBE, a GGA functional, with spin. DFT starts from a learned potential's guess (PET-MAD or PET-OMat) where that lies near the starting structure, and from the starting structure too where the guess goes far. A few collinear magnetic orders are tried wherever a moment survives, and the relaxation keeps the starting symmetry unless such an order lowers it. All this is at 0 K, for perfectly ordered crystals, without zero-point energy, spin–orbit coupling, a Hubbard U or long-range dispersion forces."}, "structure": {"origin_choice": 2, "cell": {"a": 2.92, "c": 8.207}, "sites": [["Ti", "2c", 0.25, 0.25, 0.1149], ["Ag", "2c", 0.25, 0.25, 0.6289]], "relaxed_in": "PBE", "starting_structure": "a calculated one from the Materials Project", "before_relaxation": {"space_group": "P4/nmm", "origin_choice": 2, "cell": {"a": 2.904, "c": 8.133}, "sites": [["Ti", "2c", 0.25, 0.25, 0.1165], ["Ag", "2c", 0.25, 0.25, 0.6267]]}}, "values": {"volume_Å3_per_atom": 17.49, "density_g_per_cm3": 7.39, "formation_energy_eV_per_atom": -0.074, "band_gap_eV": 0.0, "magnetic_order": "none"}, "notes_on_the_results": {"notes": ["Relaxed TiAg: space group P4/nmm, 4 atoms in the primitive cell, 17.49 Å³ per atom, 7.39 g/cm³", "Neighbours: Ti has 8 Ti (4 at 2.80 and 4 at 2.92 Å) and 4 Ag at 2.95 Å [cuboctahedron]. Ag has 8 Ag (4 at 2.92 and 4 at 2.96 Å) and 4 Ti at 2.95 Å [cuboctahedron].", "Formation energy: −0.074 eV per atom, from hcp Ti (space group P6_3/mmc) and fcc Ag (space group Fm-3m).", "Magnetism: no moments. No lower state came from starting with parallel spins.", "Band gap (PBE): none, so it is a metal. The density of states at the Fermi level, averaged over about 0.1 eV, is 0.39 per eV per atom."]}, "run_times": {"this_calculation": ["PBE single point, 4 runs (4 atoms): from 3 s (432 k-points, light settings) to 6 s (432 k-points, spin-polarised, light settings) on 4 vCPUs (AMD EPYC), summing to 19 s.", "PBE relaxation, 2 runs (4 atoms, 6 steps): 10 s (588 k-points) and 30 s (3,072 k-points) on 4 vCPUs (AMD EPYC).", "PBE single point with band energies (4 atoms, 600 k-points, bands at 288 k-points): 9 s on 4 vCPUs (AMD EPYC).", "Together these used 4.5 vCPU-minutes."]}}